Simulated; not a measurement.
{"formula": "CoIr2Te6", "space_group": "C2/m", "property": "magnetic moments under pressure", "method": {"name": "r²SCAN, from cells of slightly less and more volume with the shape and atoms relaxed, at 0 K", "program": "dft", "known_error": "In our tests of r²SCAN on three strongly magnetic metals, the net moment's fall with pressure was within 12% of the measured one in two of them, but three times too small in YFe₂, and in 29 crystals whose d ln m/d ln V was 1 or more, another meta-GGA found no magnetic order in half, and typically differed by a factor of two in the rest."}, "notes": ["The values leave out spin–orbit coupling.", "The remaining notes are on the crystal's structure and ground state.", "r²SCAN can give a metal moments that are too large, or that the real one lacks, and can choose the wrong order."], "caution": "The crystal's structure or ground state is in some doubt; see the notes after the results.", "structure": {"cell": {"a": 19.839, "b": 3.99, "c": 5.371, "beta": 90.3}, "sites": [["Co", "2a", 0, 0, 0], ["Ir", "4i", 0.3416, 0, 0.5115], ["Te", "4i", 0.1173, 0, 0.2055], ["Te", "4i", 0.2177, 0, 0.738], ["Te", "4i", 0.4574, 0, 0.2779]], "relaxed_in": "r²SCAN", "starting_structure": "a calculated one, made by putting other elements into a structure from the Materials Project or the Crystallography Open Database and relaxing it with the learned potential PET-OMat"}, "values": {"log_moment_slope_with_log_volume": 4.98, "hydrostatic_bulk_modulus_GPa": 77.2}, "ground_state": {"method": "r²SCAN", "program": "dft", "energy_above_hull_meV_per_atom": 12, "magnetic_order": "ferromagnetic", "kind_of_order_is_decided_in_this_method": false}, "notes_on_the_results": {"notes": ["With 2% less and more volume (steps of 0.02 in ln V), and the shape and atoms relaxed, in the same magnetic order, the pressure changes by +1.63 and −1.46 GPa, which is a bulk modulus of 77.2 GPa. Each 1% of volume changes a by 0.19%, b by 0.28% and c by 0.53%, and the angles too.", "The integral of the spin density's size, which is 0.15 μB per atom, changes by −10.17% when squeezed and by +9.77% when stretched, so d ln m/d ln V is 4.98. The net moment changes by −0.062 and +0.052 μB per formula unit.", "The remaining notes are on the crystal's structure and ground state.", "The magnetic order is undecided, since the lowest states are too close to rank with confidence."]}, "run_times": {"this_property": ["r²SCAN relaxation in a fixed cell, 7 runs (9 atoms, 450 k-points, spin-polarised): from 44 s (3 steps) to 88 s (5 steps) on 16 vCPUs (AMD EPYC), summing to 7.6 min."]}}